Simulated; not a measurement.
{"formula": "ScNi15Zn4", "space_group": "P4/mmm", "property": "electric field gradients and quadrupole couplings", "method": {"name": "r²SCAN", "program": "our DFT code", "known_error": "In our tests on 74 crystals, none a known magnet or with a U, 83 quadrupole couplings lay typically 10% from the measured ones, but small ones can be far off, and in four salts with nearly degenerate d orbitals Fe's Mössbauer splittings were mostly 1.6 to 3 times too large."}, "notes": ["The gradients are for atoms at rest. Vzz is the tensor's principal value of largest size. A coupling is the size of eQVzz/h, for the isotope's tabulated quadrupole moment Q (Stone, IAEA, INDC(NDS)-0833, 2021). A site's number counts its element's sites in the structure's order.", "The gradients are those of the magnetic state, whose order, uneven filling of the orbitals or slight distortion can give a site a gradient or an asymmetry that the structure's symmetry forbids. Where it makes a site's atoms differ, the largest is given. An NQR line leaves out the hyperfine field of that order, which would split it.", "The remaining notes are on the crystal's structure and ground state.", "r²SCAN can give a metal moments that are too large, or that the real one lacks, and can choose the wrong order."], "caution": "Some of these results are doubtful; see the notes after them.", "structure": {"cell": {"a": 3.573, "c": 17.69}, "sites": [["Sc", "1a", 0, 0, 0], ["Ni", "1c", 0.5, 0.5, 0], ["Ni", "2e", 0, 0.5, 0.5], ["Ni", "2h", 0.5, 0.5, 0.2047], ["Ni", "2h", 0.5, 0.5, 0.402], ["Ni", "4i", 0, 0.5, 0.1078], ["Ni", "4i", 0, 0.5, 0.3036], ["Zn", "2g", 0, 0, 0.2061], ["Zn", "2g", 0, 0, 0.4018]], "relaxed_in": "r²SCAN", "starting_structure": "a calculated one from the Alexandria database"}, "values": {"sites": {"Sc": {"Vzz_1e21_V_per_m2": -0.04, "asymmetry": 0.0, "Vzz_axis": "along c", "isotope": "45Sc", "quadrupole_coupling_size_MHz": 0.229, "highest_NQR_line_MHz": 0.049}, "Ni1": {"Vzz_1e21_V_per_m2": -4.11, "asymmetry": 0.0, "isotope": "61Ni", "quadrupole_coupling_size_MHz": 16.1, "highest_NQR_line_MHz": 8.06}, "Ni2": {"Vzz_1e21_V_per_m2": 0.58, "asymmetry": 0.73, "isotope": "61Ni", "quadrupole_coupling_size_MHz": 2.29, "highest_NQR_line_MHz": 1.24}, "Ni3": {"Vzz_1e21_V_per_m2": null}, "Ni4": {"Vzz_1e21_V_per_m2": -0.39, "asymmetry": 0.0, "isotope": "61Ni", "quadrupole_coupling_size_MHz": 1.53, "highest_NQR_line_MHz": 0.767}, "Ni5": {"Vzz_1e21_V_per_m2": 0.64, "asymmetry": 0.02, "isotope": "61Ni", "quadrupole_coupling_size_MHz": 2.49, "highest_NQR_line_MHz": 1.24}, "Ni6": {"Vzz_1e21_V_per_m2": 0.39, "asymmetry": 0.93, "isotope": "61Ni", "quadrupole_coupling_size_MHz": 1.54, "highest_NQR_line_MHz": 0.874}, "Zn1": {"Vzz_1e21_V_per_m2": -0.05, "asymmetry": 0.0, "isotope": "67Zn", "quadrupole_coupling_size_MHz": 0.157, "highest_NQR_line_MHz": 0.047}, "Zn2": {"Vzz_1e21_V_per_m2": 0.17, "asymmetry": 0.0, "isotope": "67Zn", "quadrupole_coupling_size_MHz": 0.51, "highest_NQR_line_MHz": 0.153}}}, "ground_state": {"method": "r²SCAN", "program": "our DFT code", "energy_above_hull_meV_per_atom": 36, "magnetic_order": "ferromagnetic"}, "notes_on_the_results": {"notes": ["In 10²¹ V/m², Vzz comes out as −0.05 (asymmetry 0.00) at Ni3. That isn't given as a value, since it changes much with the k-points.", "At Sc, a coarser mesh of k-points changes the gradient by 13%.", "The gradient at Ni1, Ni2, Ni4, Ni5 and Ni6 is less sure than the known error says. In our repeats of gradients over 0.3 × 10²¹ V/m² that passed our other checks, our DFT code's and VASP's sizes differed by over a quarter at 17 of 48 sites of Ni and 12 of 44 of Ir, against 4% of all others.", "At Ni1, Ni2, Ni4, Ni5, Ni6, Zn1 and Zn2, a coarser mesh of k-points may change the gradient by up to a quarter, or by 0.04 × 10²¹ V/m² where it is small.", "Where the asymmetry is near 1, Vzz's sign and axis say little."]}, "run_times": {"this_property": ["Our DFT code, r²SCAN single point with electric field gradients, 2 runs (20 atoms, spin-polarised): 1.9 min (392 k-points) and 3.2 min (900 k-points) on 16 vCPUs (Intel Xeon)."]}}